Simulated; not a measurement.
{"formula": "Y2CBr2", "space_group": "R-3m", "property": "lattice thermal conductivity", "of": {"temperature_K": 300}, "method": {"name": "the phonons' Boltzmann equation with three-phonon, four-phonon and isotope scattering, and wave-like tunnelling between branches, on forces from r²SCAN+rVV10", "program": "The DFT code, phono3py 4.13 and FourPhonon 1.3, with our own scripts for the force constants", "known_error": "In our test of r²SCAN+rVV10 near 300 K on 14 crystals of layers or chains, and none of molecules, it was typically a factor of 1.4 from the measured value, and mostly too high."}, "notes": ["The crystal is taken as perfectly ordered, and any mixing of its elements on one kind of site, as in a solid solution, would usually lower the conductivity, and greatly if their masses differ widely.", "The conductivity is a mean over directions, for the perfect lattice as it is at 0 K, whether or not that survives to this temperature.", "The force constants were fitted to the forces in 114 randomly displaced supercells, with Born charges found by perturbation theory with r²SCAN.", "Across weak bonds the value is the least sure: in three layered crystals, other random supercells moved it by 11 to 24%, and the ratio of the best direction to the worst by up to 37%.", "The strongest bonds set the cubic forces' share, which says little of a loosely held atom.", "The carriers' medians are weighted by the heat that each mode carries, and that of the free path needn't be the product of the other two. These medians follow whichever modes still carry the heat, so more scattering can raise them.", "The carriers' speed along a direction is only its part that way, and the figures that name no direction are of the mean.", "Branches are counted from the lowest at each wavevector.", "The phonons' mesh has 2,601 wavevectors, and a listed mode's share of the heat is that of all its equivalent wavevectors together. The modes nearest Γ also stand for the longer waves that the mesh misses, so their shares, and those of the lowest frequencies, depend on the mesh.", "Tunnelling between branches is in the conductivity, and is left out of the shares of the heat and of the medians.", "The grains' walls are taken to scatter every phonon. The values by axis within one grain have the bulk crystal's tunnelling.", "Wavevectors q are in the reciprocal axes of the conventional cell.", "The remaining notes are on the crystal's structure and ground state.", "The gap in r²SCAN+rVV10 is typically 20 to 30% too narrow, by our tests."], "caution": "Some of these results are doubtful; see the notes after them.", "values": {"conductivity_W_per_m_K": 6.9, "conductivity_by_axis_W_per_m_K": {"a": 9.7, "b": 9.7, "c": 1.3}, "isotopically_pure_conductivity_W_per_m_K": 7.0, "conductivity_in_100_nm_grains_W_per_m_K": 4.6, "conductivity_by_axis_within_one_100_nm_grain_W_per_m_K": {"a": 6.6, "b": 6.6, "c": 0.69}, "frequency_below_which_heat_is_carried_in_100_nm_grains_cm-1": {"50%": 77, "90%": 177}, "percent_of_heat_by_the_lowest_three_branches_in_100_nm_grains": 66, "lattice_thermal_diffusivity_mm2_per_s": 4.3, "isochoric_heat_capacity_MJ_per_m3_K": 1.6, "heat_carriers": {"median_free_path_nm": 38, "median_speed_km_per_s": 2.6, "median_lifetime_ps": 12, "percent_of_heat_capacity_that_carries_half_the_heat": 2.4}, "heat_carriers_along_the_best_direction": {"median_speed_km_per_s": 2.2, "median_lifetime_ps": 11, "percent_of_heat_capacity_that_carries_half_the_heat": 1.7}, "heat_carriers_along_the_worst_direction": {"median_speed_km_per_s": 1.6, "median_lifetime_ps": 54, "percent_of_heat_capacity_that_carries_half_the_heat": 0.09}, "frequency_below_which_heat_is_carried_cm-1": {"50%": 61, "90%": 158}, "percent_of_heat_by_frequency_cm-1": {"0 to 25": 12, "25 to 50": 28, "50 to 75": 19, "75 to 100": 17, "100 to 125": 10, "125 to 150": 3, "150 to 175": 5, "175 to 200": 2, "200 to 225": 1, "over 225": 4}, "percent_of_heat_by_branch": {"1": 26, "2": 20, "3": 29, "4": 5, "5": 4, "6": 2, "7 to 15": 14}, "modes_that_carry_the_most_heat": [{"branch": 3, "at": "q = (1/17, 0, 0)", "equivalent_wavevectors": 6, "frequency_cm-1": 32, "speed_km_per_s": 5.1, "lifetime_ps": 46, "percent_of_heat": 3.0}, {"branch": 3, "at": "q = (1/17, 0, 1/3)", "equivalent_wavevectors": 6, "frequency_cm-1": 32, "speed_km_per_s": 5.0, "lifetime_ps": 51, "percent_of_heat": 2.5}, {"branch": 3, "at": "q = (0, 1/17, 1/3)", "equivalent_wavevectors": 6, "frequency_cm-1": 33, "speed_km_per_s": 5.0, "lifetime_ps": 38, "percent_of_heat": 1.9}, {"branch": 3, "at": "q = (1/17, 0, 2/3)", "equivalent_wavevectors": 6, "frequency_cm-1": 33, "speed_km_per_s": 4.7, "lifetime_ps": 48, "percent_of_heat": 1.6}, {"branch": 2, "at": "q = (1/17, 0, 0)", "equivalent_wavevectors": 6, "frequency_cm-1": 19, "speed_km_per_s": 3.1, "lifetime_ps": 58, "percent_of_heat": 1.4}, {"branch": 2, "at": "q = (0, 1/17, 1/3)", "equivalent_wavevectors": 6, "frequency_cm-1": 19, "speed_km_per_s": 3.0, "lifetime_ps": 73, "percent_of_heat": 1.3}, {"branch": 3, "at": "q = (1/17, 1/17, 1/3)", "equivalent_wavevectors": 12, "frequency_cm-1": 53, "speed_km_per_s": 4.6, "lifetime_ps": 19, "percent_of_heat": 1.2}, {"branch": 3, "at": "q = (0, 1/17, 2/3)", "equivalent_wavevectors": 6, "frequency_cm-1": 34, "speed_km_per_s": 4.7, "lifetime_ps": 34, "percent_of_heat": 1.1}], "heat_capacity_weighted_anharmonic_linewidth_percent_of_frequency": 1.7, "cubic_forces_at_classical_thermal_displacements_percent_of_harmonic": 17, "four_phonon_percent_of_heat_carrying_phonons_scattering": 6, "tunnelling_percent_of_conductivity": 1}, "structure": {"cell": {"a": 3.75, "c": 29.093}, "sites": [["Y", "6c", 0, 0, 0.3791], ["C", "3a", 0, 0, 0], ["Br", "6c", 0, 0, 0.2216]], "relaxed_in": "r²SCAN+rVV10", "starting_structure": "a calculated one from the Materials Cloud three-dimensional crystals database, as copied in the data set Massive Atomic Diversity"}, "ground_state": {"method": "r²SCAN+rVV10", "program": "dft", "energy_above_hull_meV_per_atom": 0, "magnetic_order": "none"}, "notes_on_the_results": {"notes": ["The conductivity would be 7% higher without four-phonon scattering, and 4% lower in the relaxation-time approximation.", "Our own correction for the longest sound waves, which phono3py's mesh samples poorly, gives 7% of the conductivity.", "By the fitted force constants, the lowest optical mode at Γ is 80 cm⁻¹, moving the atoms mostly perpendicular to c, with 85% of its kinetic energy on Br and 15% on Y; and the lowest mode of the waves that double the cell, at q = (0, 0, 3/2), is 16 cm⁻¹, moving the atoms mostly perpendicular to c, with 53% of its kinetic energy on Y and 43% on Br. Under 40 cm⁻¹ the fit can be off by tens of cm⁻¹, and can hide a weak instability.", "A separate calculation of its harmonic spectrum, by frozen waves, found no imaginary mode at its own wavevectors."]}, "run_times": {"this_property": ["Drawing of randomly displaced supercells: 1 s on 4 vCPUs (AMD EPYC).", "r²SCAN+rVV10 single point, 54 runs: from 8 s (30 atoms, 10 k-points) to 24 s (30 atoms, 36 k-points) on 16 vCPUs, summing to 9.8 min.", "r²SCAN+rVV10 single point, 64 runs: from 11 s (20 atoms, 15 k-points) to 24 s (25 atoms, 12 k-points) on 4 vCPUs (AMD EPYC), summing to 19 min.", "r²SCAN DFPT permittivity and Born charges with their ground state (5 atoms, 242 k-points, further k-points of its own for the field's response): 29 s on 16 vCPUs (AMD EPYC).", "phono3py and FourPhonon, phonon Boltzmann transport with three-phonon scattering and randomly sampled four-phonon processes, after a fit of force constants to given forces (5 atoms, 2,601 three-phonon q-points): 3.5 min on 16 vCPUs (Intel Xeon).", "Together these used 5.0 vCPU-hours."]}}